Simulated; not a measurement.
{"material": "amorphous Ga₀.₆Y₀.₄O₁.₅ on SiGe", "family": "amorphous insulators on silicon, germanium and other cubic channels", "design": {"channel": "SiGe", "host": "Ga", "guest": "Y", "share": 0.4, "nitrogen": 0}, "what": "one cell of amorphous Ga₀.₆Y₀.₄O₁.₅", "formula": "Ga26Y18O66", "method": "Quenched from the melt with the learned potential PET-MAD, which also gave the vibrations, and relaxed with its cell in r²SCAN (our DFT code). The gap with vibrations is from one snapshot, so its difference from the gap at rest is noisy. A gap is at Γ. It passes over one filled level for every 20 anions, and up to as many empty ones that are spread over fewer than ten atoms. The optical permittivity is from r²SCAN in VASP.", "check_against_measurements": {"summary": "This method failed its check, against internal photoemission from one group on 12 channels and photoemission from seven groups on silicon. Between channels, a change in the insulator's conduction edge over the channel's valence edge was 0.68 eV off (root mean square), where 0.5 was allowed and predicting no change gives 0.70. A change of insulator was 0.69 eV off for electrons, against 0.64, and 0.87 for holes, against 0.92. Without silica, both were about twice as far off as predicting no change. Against internal photoemission, the conduction edges of insulators other than silica lay 0.5 eV too low on silicon, on average, and 0.5 eV too high on germanium. Barriers for holes were 0.7 eV too high on average, and Al₂O₃'s and HfO₂'s on silicon 0.9 to 2.3 eV too high. Nine of the alloy channels weren't compared, SiGe among them. The channel's gap, which the barrier for electrons subtracts, is unchecked, as are the density, the permittivity and the bonds.", "properties": {}}, "caveats": ["By our own rule, a cell is partly crystallised if its cations' strongest Bragg peak is over half a perfect crystal's. Glassy ones have 0.15 to 0.4 of it, and some lie between.", "The hybrid's gaps of these glasses can miss those of real films by about 2 eV either way. Silica's is 9.9 eV against a measured 8.9 (Afanas'ev and Stesmans, 2000)."], "quench_ps": 14.1, "partly_crystallised": false, "density_g_cm3": 4.967, "optical_permittivity_zz": 3.486, "gap_ev": {"r2scan": 3.439, "hse06": 4.515, "dielectric_dependent_pbe0": 5.605, "dielectric_dependent_pbe0_with_vibrations": 5.438}, "cations": {"Ga": {"anions_around": 4.269, "median_bond_angstrom": 1.868}, "Y": {"anions_around": 6.667, "median_bond_angstrom": 2.304}}, "largest_force_left_ev_angstrom": 0.028, "structure_from_learned_potential": {"lattice_angstrom": [[11.452, 0.0, 0.0], [0.0, 11.452, 0.0], [0.0, 0.0, 11.452]], "sites_fractional": [["Y", 0.4665, 0.1484, 0.1398], ["O", 0.1098, 0.6773, 0.0076], ["O", 0.7304, 0.3644, 0.2301], ["Ga", 0.191, 0.5967, 0.3381], ["Ga", 0.8293, 0.4796, 0.9465], ["Y", 0.6511, 0.8093, 0.5627], ["O", 0.2817, 0.1448, 0.1729], ["Ga", 0.3308, 0.1907, 0.662], ["Ga", 0.4259, 0.5821, 0.1863], ["O", 0.1062, 0.6826, 0.7314], ["Ga", 0.4523, 0.5542, 0.4711], ["O", 0.0788, 0.9032, 0.8598], ["Y", 0.3072, 0.8914, 0.2222], ["Ga", 0.8087, 0.9009, 0.3762], ["Ga", 0.0371, 0.1375, 0.6511], ["Ga", 0.6171, 0.2368, 0.6772], ["O", 0.8939, 0.5311, 0.0813], ["Y", 0.2, 0.0582, 0.8848], ["Ga", 0.0845, 0.8467, 0.3905], ["O", 0.4603, 0.2313, 0.3185], ["O", 0.8877, 0.2089, 0.1501], ["O", 0.2244, 0.0713, 0.6921], ["O", 0.8298, 0.8288, 0.8713], ["Ga", 0.6895, 0.7448, 0.8875], ["O", 0.5801, 0.5292, 0.1537], ["O", 0.333, 0.7417, 0.8852], ["Ga", 0.1892, 0.6995, 0.5905], ["O", 0.5098, 0.9558, 0.5993], ["O", 0.6146, 0.7451, 0.7442], ["O", 0.218, 0.5084, 0.8913], ["O", 0.1043, 0.6195, 0.4734], ["O", 0.084, 0.3766, 0.0409], ["O", 0.8334, 0.7563, 0.5853], ["Y", 0.4287, 0.6867, 0.7278], ["Y", 0.5507, 0.0577, 0.4254], ["Y", 0.3902, 0.4029, 0.9173], ["O", 0.2615, 0.2501, 0.9407], ["O", 0.9908, 0.8809, 0.1028], ["O", 0.474, 0.1888, 0.7396], ["O", 0.7521, 0.3428, 0.9878], ["Ga", 0.6875, 0.5108, 0.2813], ["O", 0.0957, 0.5439, 0.2183], ["O", 0.5463, 0.6447, 0.5603], ["O", 0.4388, 0.3996, 0.5362], ["Y", 0.5964, 0.8427, 0.1722], ["Ga", 0.8693, 0.3708, 0.6823], ["O", 0.2734, 0.3328, 0.7098], ["O", 0.7747, 0.7931, 0.1138], ["Y", 0.9653, 0.8279, 0.7162], ["O", 0.8125, 0.6012, 0.3089], ["Ga", 0.7705, 0.1036, 0.1796], ["O", 0.3999, 0.9608, 0.3686], ["O", 0.738, 0.589, 0.8755], ["Ga", 0.6401, 0.3772, 0.0955], ["O", 0.4825, 0.5135, 0.7957], ["O", 0.3267, 0.5012, 0.0894], ["Y", 0.1121, 0.3622, 0.823], ["O", 0.2482, 0.9139, 0.0337], ["O", 0.9349, 0.7976, 0.3567], ["O", 0.4329, 0.7406, 0.1885], ["O", 0.3621, 0.1441, 0.5135], ["O", 0.9491, 0.4159, 0.4023], ["O", 0.5829, 0.4761, 0.3949], ["Ga", 0.164, 0.5211, 0.0673], ["O", 0.3539, 0.5638, 0.3394], ["O", 0.0464, 0.1778, 0.8088], ["O", 0.2072, 0.3813, 0.4435], ["O", 0.8187, 0.5059, 0.6121], ["O", 0.1534, 0.9875, 0.3377], ["Ga", 0.8487, 0.8974, 0.0153], ["Ga", 0.5321, 0.3252, 0.4262], ["Ga", 0.4153, 0.8663, 0.9661], ["Y", 0.9457, 0.3854, 0.2151], ["O", 0.9189, 0.3884, 0.8442], ["O", 0.0716, 0.1217, 0.0288], ["Ga", 0.283, 0.4224, 0.578], ["Y", 0.9069, 0.6015, 0.4788], ["O", 0.6253, 0.0675, 0.2293], ["Ga", 0.1929, 0.6647, 0.8643], ["O", 0.7936, 0.0468, 0.0219], ["Ga", 0.1096, 0.8417, 0.0027], ["O", 0.4564, 0.9587, 0.102], ["O", 0.5697, 0.7991, 0.9785], ["O", 0.1106, 0.849, 0.5482], ["Ga", 0.8021, 0.0753, 0.6212], ["Y", 0.291, 0.9567, 0.5373], ["O", 0.4158, 0.9836, 0.8536], ["Ga", 0.5218, 0.026, 0.7436], ["O", 0.0369, 0.39, 0.6442], ["O", 0.51, 0.3051, 0.0403], ["Y", 0.9269, 0.6913, 0.1756], ["O", 0.7402, 0.9903, 0.5012], ["O", 0.3209, 0.7934, 0.615], ["O", 0.6174, 0.2215, 0.5158], ["O", 0.3091, 0.5775, 0.5955], ["Y", 0.8979, 0.2027, 0.9527], ["O", 0.0965, 0.1825, 0.5076], ["O", 0.0992, 0.2521, 0.2457], ["O", 0.9425, 0.0041, 0.6558], ["Ga", 0.1743, 0.2422, 0.0857], ["Y", 0.0306, 0.0715, 0.2091], ["Ga", 0.0536, 0.3398, 0.4912], ["O", 0.8623, 0.0172, 0.2815], ["O", 0.1836, 0.7571, 0.2962], ["O", 0.6794, 0.0888, 0.731], ["Y", 0.2544, 0.2039, 0.3615], ["O", 0.6603, 0.8382, 0.3613], ["O", 0.7011, 0.3529, 0.734], ["O", 0.8785, 0.2173, 0.6244], ["Y", 0.6551, 0.5368, 0.7071]]}, "structure_after_r2scan": {"lattice_angstrom": [[11.331, 0.088, -0.004], [0.088, 11.552, -0.038], [-0.004, -0.038, 11.415]], "sites_fractional": [["Y", 0.4665, 0.1486, 0.1384], ["O", 0.1057, 0.6787, 0.0073], ["O", 0.7326, 0.3669, 0.2309], ["Ga", 0.1916, 0.6011, 0.3353], ["Ga", 0.8291, 0.4801, 0.9466], ["Y", 0.6495, 0.8083, 0.5612], ["O", 0.281, 0.1396, 0.1735], ["Ga", 0.33, 0.1915, 0.6635], ["Ga", 0.4255, 0.5846, 0.1856], ["O", 0.1059, 0.6834, 0.7293], ["Ga", 0.4518, 0.5531, 0.4734], ["O", 0.0791, 0.9041, 0.8585], ["Y", 0.3061, 0.8946, 0.2227], ["Ga", 0.8082, 0.9014, 0.3748], ["Ga", 0.0392, 0.1366, 0.6499], ["Ga", 0.6159, 0.2363, 0.6785], ["O", 0.893, 0.5319, 0.0819], ["Y", 0.1988, 0.0576, 0.885], ["Ga", 0.0836, 0.8483, 0.3896], ["O", 0.4596, 0.2319, 0.3193], ["O", 0.8858, 0.2083, 0.1513], ["O", 0.2217, 0.0745, 0.6912], ["O", 0.8288, 0.8302, 0.87], ["Ga", 0.69, 0.7446, 0.8869], ["O", 0.5813, 0.5313, 0.1538], ["O", 0.3283, 0.7411, 0.886], ["Ga", 0.1907, 0.701, 0.5887], ["O", 0.5095, 0.9563, 0.6], ["O", 0.6146, 0.7455, 0.7431], ["O", 0.2144, 0.5069, 0.8924], ["O", 0.106, 0.6203, 0.472], ["O", 0.084, 0.3758, 0.0427], ["O", 0.8333, 0.7543, 0.5863], ["Y", 0.429, 0.6886, 0.7303], ["Y", 0.551, 0.0587, 0.426], ["Y", 0.3913, 0.4017, 0.9151], ["O", 0.2632, 0.2482, 0.9419], ["O", 0.9911, 0.8831, 0.1027], ["O", 0.4734, 0.1874, 0.7431], ["O", 0.753, 0.3447, 0.9892], ["Ga", 0.6889, 0.5122, 0.283], ["O", 0.0948, 0.5464, 0.2173], ["O", 0.5478, 0.6438, 0.5602], ["O", 0.4428, 0.4003, 0.5399], ["Y", 0.5952, 0.841, 0.1717], ["Ga", 0.8688, 0.3684, 0.6814], ["O", 0.2769, 0.3347, 0.7136], ["O", 0.7748, 0.7935, 0.111], ["Y", 0.965, 0.8293, 0.7146], ["O", 0.8134, 0.6028, 0.3094], ["Ga", 0.7698, 0.1032, 0.1804], ["O", 0.3996, 0.9626, 0.3695], ["O", 0.7392, 0.5899, 0.8737], ["Ga", 0.6394, 0.379, 0.0972], ["O", 0.4813, 0.5149, 0.7969], ["O", 0.3271, 0.5022, 0.0897], ["Y", 0.1119, 0.3581, 0.825], ["O", 0.2481, 0.914, 0.0331], ["O", 0.9347, 0.7973, 0.3554], ["O", 0.4315, 0.7417, 0.188], ["O", 0.3642, 0.1432, 0.5159], ["O", 0.9516, 0.4169, 0.4014], ["O", 0.5825, 0.4742, 0.3942], ["Ga", 0.1626, 0.5199, 0.0664], ["O", 0.3549, 0.5666, 0.3394], ["O", 0.0441, 0.1773, 0.8093], ["O", 0.2111, 0.3771, 0.4469], ["O", 0.8187, 0.5024, 0.6097], ["O", 0.152, 0.9869, 0.3379], ["Ga", 0.8483, 0.8985, 0.0147], ["Ga", 0.5336, 0.3249, 0.4266], ["Ga", 0.4122, 0.8666, 0.9661], ["Y", 0.9452, 0.3855, 0.2143], ["O", 0.9182, 0.3878, 0.8435], ["O", 0.0715, 0.1232, 0.0288], ["Ga", 0.2847, 0.423, 0.5812], ["Y", 0.9082, 0.5996, 0.4798], ["O", 0.6244, 0.069, 0.2315], ["Ga", 0.1899, 0.6616, 0.864], ["O", 0.7922, 0.0475, 0.0218], ["Ga", 0.1099, 0.8417, 0.0011], ["O", 0.4569, 0.9593, 0.102], ["O", 0.5668, 0.7973, 0.9772], ["O", 0.1115, 0.8493, 0.5474], ["Ga", 0.8031, 0.0758, 0.6193], ["Y", 0.2927, 0.9563, 0.5381], ["O", 0.4137, 0.9808, 0.8513], ["Ga", 0.5228, 0.0261, 0.7448], ["O", 0.0384, 0.3859, 0.6448], ["O", 0.5097, 0.3058, 0.0426], ["Y", 0.9291, 0.6913, 0.1751], ["O", 0.7404, 0.989, 0.5013], ["O", 0.3238, 0.7924, 0.612], ["O", 0.6184, 0.2201, 0.5167], ["O", 0.3102, 0.5771, 0.597], ["Y", 0.8955, 0.2023, 0.9533], ["O", 0.0965, 0.1813, 0.505], ["O", 0.0994, 0.2522, 0.2459], ["O", 0.945, 0.0045, 0.6544], ["Ga", 0.1748, 0.2411, 0.0868], ["Y", 0.0309, 0.0726, 0.2091], ["Ga", 0.0553, 0.3383, 0.4906], ["O", 0.8626, 0.0165, 0.2816], ["O", 0.1837, 0.759, 0.2936], ["O", 0.6805, 0.0884, 0.731], ["Y", 0.2558, 0.2019, 0.363], ["O", 0.6599, 0.8385, 0.36], ["O", 0.6991, 0.3526, 0.7333], ["O", 0.8784, 0.2162, 0.6226], ["Y", 0.6546, 0.5364, 0.7052]]}, "run_times": ["r²SCAN and HSE06 on the channel's crystal in our DFT code (8 atoms): 40 s on 16 vCPUs (AMD EPYC).", "melt, quench and vibrations of the glass with PET-MAD, 6 runs (110 atoms): 1,584 to 2,793 s each on 4 vCPUs (AMD EPYC).", "r²SCAN relaxation of the glass in our DFT code, 6 runs (110 atoms): 148 to 642 s each on 16 vCPUs (AMD EPYC).", "levels of the glass in our DFT code, once with HSE06 and twice with dielectric-dependent PBE0, 6 runs (110 atoms): 291 to 576 s each on 16 vCPUs (AMD EPYC).", "melt and quench of the insulator on the channel with PET-MAD, 10 runs (234 atoms): 599 to 1,434 s each on 16 vCPUs (AMD EPYC, Intel Xeon).", "r²SCAN relaxation of the stack in our DFT code, 10 runs (234 atoms): 164 to 559 s each on 16 vCPUs (AMD EPYC, Intel Xeon)."]}